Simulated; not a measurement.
{"formula": "Cu3NbSeS3", "space_group": "R3m", "property": "elastic stiffness", "method": {"name": "r²SCAN, from the stresses under strains of about 1% with the atoms relaxed, at 0 K", "program": "dft", "known_error": "In our tests of r²SCAN on semiconductors and insulators without moments, the bulk modulus was typically 6% from the measured one (167 crystals), and the shear modulus 4%, mostly too high (57)."}, "notes": ["The constants are the independent ones, in Voigt's notation, with x along a and y in the plane of a and b.", "The first three moduli are a polycrystal's, as Hill's means of Reuss's and Voigt's bounds, and they give the sound speeds and the Debye temperature. The hydrostatic bulk modulus is a single crystal's, in the limit of zero pressure. The minimum conductivity is Cahill's estimate of what vibrations alone would carry in the same solid fully disordered, at high temperature, and isn't the crystal's.", "An elastically stable crystal can still have unstable vibrations.", "The remaining notes are on the crystal's structure and ground state.", "r²SCAN puts Cu's and Ag's filled d levels too high, so such a compound's gap is typically 0.6 to 1.1 eV too narrow, and can close."], "structure": {"cell": {"a": 7.885, "c": 9.412}, "sites": [["Cu", "9b", 0.1637, 0.8363, 0], ["Nb", "3a", 0, 0, 0.1705], ["Se", "3a", 0, 0, 0.4296], ["S", "9b", 0.1743, 0.8257, 0.7528]], "relaxed_in": "r²SCAN", "starting_structure": "a calculated one from the Open Quantum Materials Database"}, "values": {"bulk_modulus_GPa": 42.2, "shear_modulus_GPa": 27.1, "young_modulus_GPa": 67.0, "poisson_ratio": 0.24, "elastically_stable": true, "elastic_constants_GPa": {"C11": 74.2, "C12": 21.0, "C13": 29.5, "C33": 72.4, "C44": 34.6, "C14": 8.8}, "density_g_per_cm3": 4.51, "hydrostatic_bulk_modulus_GPa": 42.2, "bulk_modulus_bounds_GPa": [42.2, 42.3], "shear_modulus_bounds_GPa": [25.7, 28.5], "universal_anisotropy_index": 0.56, "bulk_over_shear_modulus": 1.56, "young_moduli_along_x_y_z_GPa": [57.8, 57.8, 54.1], "linear_compressibilities_along_x_y_z_per_TPa": [8.33, 8.33, 7.03], "longitudinal_sound_speed_km_per_s": 4.17, "transverse_sound_speed_km_per_s": 2.45, "mean_sound_speed_km_per_s": 2.72, "debye_temperature_K": 293, "minimum_lattice_thermal_conductivity_W_per_m_K": 0.66}, "ground_state": {"method": "r²SCAN", "program": "dft", "energy_above_hull_meV_per_atom": 0, "magnetic_order": "none"}, "run_times": {"this_property": ["r²SCAN relaxation in a fixed cell for the elastic constants, 4 runs (8 atoms, 108 k-points, 5 steps): 15 to 20 s each on 16 vCPUs (AMD EPYC), summing to 66 s.", "r²SCAN relaxation in a fixed cell for the elastic constants (8 atoms, 108 k-points, 2 steps): 13 s on 4 vCPUs (AMD EPYC).", "Together these used 18 vCPU-minutes."]}}